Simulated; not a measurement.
{"fragment": "CH2CH", "formula": "C2H3", "face": "tetragonal MoSi₂(110)", "about": "Part of a network of reactions for the thermal atomic layer deposition of MoSi2 on itself. The slab was cut from the crystal at rev-vdW-DF2's lattice (a = 3.215, c = 7.867 Å), and is 6.8 Å thick, with its lowest 50% of atoms held and Mo and Si outermost. In rev-vdW-DF2 its surface energy is 8% above that of the lowest face that was tried, (112), at chemical potentials midway between those of the film's equilibria with its two neighbouring solids. In rev-vdW-DF2's tests of this slab with Cl, CO and an adatom, a finer k-mesh than the energies' moved an energy of adsorption by up to 0.005 eV (0.2%), a wider cell (where the site was the same) by 0.007 eV (0.3%), and more held layers by 0.04 eV (2.1%), where the percentages are of those energies' mean size. The film is taken to be this form of the crystal, though it may grow in another, or be amorphous.", "method": "Plane-wave PAW DFT. rev-vdW-DF2 made the structures and vibrations, from starts that learned potentials proposed, and r²SCAN+rVV10, optB88-vdW and RPBE are single points on those structures. optB88-vdW is close kin to rev-vdW-DF2, so their agreement shows little, and RPBE has no dispersion, so it binds large fragments too weakly. A star marks what is adsorbed. Each fragment is alone in its cell on a clean face, where a film that grows is crowded and rough. Energies are electronic, with no zero-point energy unless they say so. The slab is Mo28Si56, with its lowest 42 atoms held, in a cell of 1.25 nm² by 25 Å, with a dipole correction. Its k-mesh is 2×2 shifted for structures and 3×3 for energies, which are extrapolated from a Gaussian smearing of 0.2 eV. Each energy had a search for lower electronic states. rev-vdW-DF2's also tested for a magnet, and the other methods have spin only where it found one. Free molecules and solids were relaxed in rev-vdW-DF2 too, in cells and meshes of their own, and each method has one cutoff for them and the slab. Atoms count as bonded within 1.22 times the sum of their covalent radii plus 0.1 Å, and hollows of different stacking aren't told apart. Wavenumbers are with the slab held still, so by the reduced mass the stretch of a bond to one of its atoms is too low, by up to about half where that atom is much the lighter.", "search": "The learned potential PET-MAD relaxed 40 starts, which were made by docking it at random sites. It then tried 16 changes to the lowest. Another learned potential relaxed 96 more starts. DFT relaxed 5 of the proposed structures.", "known_errors": ["Against 9 binding energies of H, O and small molecules on Ru, Rh and Ir, derived from measurements, the mean absolute error was 0.33 eV (29% of the mean size) in rev-vdW-DF2, 0.49 (43%) in r²SCAN+rVV10, 0.33 (29%) in optB88-vdW and 0.29 (25%) in RPBE. In rev-vdW-DF2, all of them were too strong. RPBE's error is mostly that of NH₃ and two alkanes, which it binds too weakly or not at all. In rev-vdW-DF2, 7 differences between them of over 0.2 eV (0.61 on average) were 25% off, and 100% had the right sign. So rev-vdW-DF2 missed our pass mark (0.2 eV and 25%, with differences under 50% off and 85% right in sign). Trends between faces are barely tested. No measured case had a halogen, a precursor or a large ligand, or was on Mo or a compound.", "A random 75 early fragments were searched again, about three times as hard and from another seed. In rev-vdW-DF2 that found a state over 0.1 eV lower (3% of a mean formation energy) in 6 of them, by at most 0.8 eV. The larger ones among them had had about 50 to 65 starts on PET-MAD, where later ones have 112."], "formation_energy_eV": {"reaction": "2 CH4(g) → CH2CH* + 2.5 H2(g)", "rev-vdW-DF2": 1.55, "r²SCAN+rVV10": 1.79, "optB88-vdW": 1.56, "RPBE": 2.31, "range": "0.76 eV, 42% of their mean size (0.24 eV without RPBE)", "signs": "agree"}, "in_rev-vdW-DF2": {"bonded": "C to 1 Mo and 1 Si; C to 1 Mo", "bonds_to_the_slab_Å": {"C1–Si(s)": [1.89], "C1–Mo(s)": [2.31], "C3–Mo(s)": [2.34]}, "own_bonds_Å": {"C1–H2": 1.1, "C1–C3": 1.42, "C3–H4": 1.1, "C3–H5": 1.1}, "bader_charge_e": -1.03, "bader_charges_e": {"C1": -0.88, "H2": 0.02, "C3": -0.21, "H4": 0.01, "H5": 0.03}, "work_function_eV": {"clean": 4.45, "with_it": 4.37}, "d_band_centre_of_the_bonded_atoms_when_clean_eV": -0.11, "largest_move_of_a_slab_atom_Å": 0.35, "wavenumbers_cm-1": "148 248 298 423 526 660 816 874 937 1156 1227 1420 2951 2965 3048", "poses_and_their_eV_above_it_on_the_structures_mesh": [["C to 1 Mo and 1 Si; C to 1 Mo", 0.0], ["C to 1 Mo and 1 Si (×2); H to 1 Mo", 0.04], ["C to 1 Mo and 1 Si; C to 1 Mo", 0.07], ["C to 1 Mo and 2 Si; C to 1 Mo", 0.35], ["C to 1 Mo", 0.85]], "structure_Å": "C1 0.00 0.00 1.70; H2 -0.96 -0.26 2.17; C3 1.17 -0.65 2.18; H4 2.11 -0.10 2.27; H5 1.05 -1.44 2.93; Si(s) -0.13 1.28 0.32; Mo(s) 0.72 -1.39 0.00"}, "run_times": ["a search for a fragment's poses with the learned potential PET-MAD (89 atoms): 202 s on 16 vCPUs (AMD EPYC).", "relaxations with a learned potential, and not DFT (89 atoms): 11 s on one shared H100.", "rev-vdW-DF2 relaxation of a slab, 6 runs (84 to 89 atoms): 23 to 403 s each on 16 vCPUs (AMD EPYC, Intel Xeon).", "rev-vdW-DF2 single point on a slab, with a search for lower electronic states, 4 runs (84 to 89 atoms): 23 to 369 s each on 16 vCPUs (AMD EPYC).", "r²SCAN+rVV10 single point on a slab, with a search for lower electronic states, 2 runs (84 to 89 atoms): 89 to 268 s each on 16 vCPUs (AMD EPYC, Intel Xeon).", "optB88-vdW single point on a slab, with a search for lower electronic states, 2 runs (84 to 89 atoms): 34 to 68 s each on 16 vCPUs (AMD EPYC).", "RPBE single point on a slab, with a search for lower electronic states, 2 runs (84 to 89 atoms): 37 to 43 s each on 16 vCPUs (AMD EPYC).", "rev-vdW-DF2 force constants of an adsorbate by finite differences in the DFT code (89 atoms): 542 s on 16 vCPUs (AMD EPYC)."]}